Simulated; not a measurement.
{"formula": "Zn4Se3S", "space_group": "P-43m", "property": "core-level binding energy in X-ray photoemission", "of": {"line": "S 2p3/2"}, "method": {"name": "HSE06 without the valence electrons' spin–orbit coupling, with a core electron taken out of one atom in a supercell of 32 atoms, and the valence electrons relaxed (ΔSCF)", "program": "dft", "known_error": "In our tests without moments, this calculation in HSE06 missed 25 measured lines of B to Ti by 0.45 eV on average, mostly on the low side."}, "notes": ["The hole leaves the supercell charged. The DFT code adds 0.38 eV for its periodic images, with the electrons' permittivity of 6.2 that it gives in r²SCAN.", "Counted from the valence band's top, an energy tells as much of that top as of the atom's charge, and a spectrum that is counted from the Fermi level would lie higher.", "The energies are the calculation's own, with no measured line to set their scale. In the supercell, the DFT code's search for a lower state of the electrons was off. Satellites, vibrations and surfaces are left out.", "The remaining notes are on the crystal's structure and ground state.", "The gap in r²SCAN is typically 20 to 30% too narrow, by our tests."], "structure": {"cell": {"a": 5.597}, "sites": [["Zn", "4e", 0.2436, 0.2436, 0.2436], ["Se", "3c", 0, 0.5, 0.5], ["S", "1a", 0, 0, 0]], "relaxed_in": "r²SCAN", "starting_structure": "an ordered model of a disordered alloy, made by putting other elements into a structure from the Materials Project or the Crystallography Open Database and relaxing it with the learned potential PET-OMat"}, "values": {"binding_energy_from_the_valence_band_top_eV": 160.62, "counted_from": "the valence band's top"}, "ground_state": {"method": "r²SCAN", "program": "dft", "energy_above_hull_meV_per_atom": 7, "magnetic_order": "none"}, "notes_on_the_results": {"notes": ["The same calculation in plain r²SCAN gives 163.07 eV. Part of that difference is the core's own, and alike in all of the element's crystals."]}, "run_times": {"this_property": ["HSE06 single point (8 atoms, 32 k-points): 9 s on 16 vCPUs (AMD EPYC).", "r²SCAN DFPT permittivity and Born charges with their ground state (8 atoms, 108 k-points, 108-point k-mesh for the density and further k-points of its own for the field's response): 41 s on 4 vCPUs (AMD EPYC).", "pydefect, image-charge correction: 2 s on 4 vCPUs (Intel Xeon).", "HSE06 ΔSCF core-level binding energy from a ground state and a spin-polarised core-hole run (32 atoms, 2×2×2 k-mesh): 5.5 min on 16 vCPUs (AMD EPYC).", "r²SCAN single point (8 atoms, 32 k-points): 5 s on 4 vCPUs (AMD EPYC).", "r²SCAN ΔSCF core-level binding energy from a ground state and a spin-polarised core-hole run (32 atoms, 2×2×2 k-mesh): 16 s on 16 vCPUs (AMD EPYC).", "Together these used 98 vCPU-minutes."]}}